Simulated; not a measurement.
{"conductor": "Nb (bcc)", "space_group": "Im-3m (229)", "shape": "a free-standing (100) film", "atoms_in_the_bare_cut's_repeat": "Nb3", "nominal_thickness_nm_at_r²SCAN's_lattice": 0.5, "series": ["The (100) films of Nb (bcc)"], "about": "The ballistic conductance counts the channels that are open along the current, with the atoms at rest. It's the most that this perfect periodic structure could pass, with ideal contacts, and isn't a resistivity: a real line conducts far less once it's longer than a mean free path, and roughness can scatter its surface's states most.", "method": "Plane-wave PAW DFT in VASP, in r²SCAN, PBEsol, RPBE and PBEsol+SOC, at 450 eV, with the datasets Nb_pv, about 15 Å of vacuum and no dipole correction. The structure is r²SCAN's, and in PBEsol and RPBE it's scaled evenly to that method's own bulk volume, without being relaxed again. PBEsol+SOC adds spin–orbit coupling to PBEsol's converged potential, without further self-consistency. The self-consistent run, which gives the work function, has a Gaussian smearing of 0.06 eV, and k-points that span 60 Å or more. In its fixed potential we took the bands and their slopes at 303 k-points in r²SCAN, on a mesh that is 2 times as fine near the Fermi level. Our own script then continued each level linearly across its cell of that mesh, found the chemical potential at 300 K, and averaged the number of open channels over the electrons' energies. The bulk's values are calculated likewise, along the same direction. The nominal thickness is that of a layer that holds the conductor's atoms at the bulk's mean volume for an atom. The excess energy is at 0 K, over as much of the bulk crystal as its atoms make. 1 fΩ m² is 10⁻¹⁵ Ω m², and one quantum is 77.5 µS.", "structure_found_by": "It's a flat cut through the crystal. It keeps r²SCAN's bulk lattice along its plane, in the shortest repeat. PBEsol relaxed all its atoms, both as cut and from a shaken start with no symmetry. The shaken one ended no lower, to within 4 meV, so r²SCAN then relaxed the other. Longer repeats and other packings weren't searched, so it needn't be the lowest form, and a real film might reconstruct or break up. r²SCAN's relaxation has 0.1 eV of smearing, and k-points that span 40 Å or more. With those it also tried a start with parallel moments and one with mixed signs. No moment of 0.1 μB stayed that lowers the cell by 3 meV, so the final runs start with no spin.", "tests": "Our sums gave free electrons' exact conductance within 1% in one, two and three dimensions, but they can miscount at a node or a small gap, usually upwards, unless the mesh there is very fine. Several metals' bulk conductances are within about 1% of those that a second code, our DFT code, gave by another method, and CoSi's and CuAl2's within 3%. A finer mesh moved most tested bulks' by at most about 1%. In seven films, of Cu, Ru, Mo, NiAl, MoP, CoSi and NbAs, a cutoff of 600 eV, 5 Å more vacuum, denser k-points or a finer mesh for the bands moved r²SCAN's conductance by at most 1.1%, its excess energy by 0.4% and its work function by 0.03 eV (0.7%). ", "lab_check": "The conductance hasn't been checked against measurements. The work functions missed our check, on 24 clean faces of ten elements, in films of 1.5 nm or more, against Derry, Kern and Worth's recommended values (as arXiv:1902.07811 quotes them). On average r²SCAN's were 0.28 eV (5.9%) off, PBEsol's 0.20 eV (4.2%) and RPBE's 0.41 eV (8.7%), mostly too low, where our mark was 5%. Their changes between faces were 38 to 43% off, against a mark of 35%, though about 89% had the right sign.", "results": {"r²SCAN": {"ballistic_conductance_along": {"[001]": {"in_quanta_of_2e2_over_h_per_nm_of_width": 7.37, "per_area_of_the_cross_section_per_fOhm_m2": 1.15, "the_bulk's_per_fOhm_m2": 1.91, "over_the_bulk's": 0.601, "quanta_with_the_chemical_potential_shifted_by_eV": {"-0.2": 8.48, "-0.1": 8.11, "+0.1": 5.53, "+0.2": 4.06}, "conductivity_over_the_bulk's_if_all_states_had_one_lifetime": 0.584}, "[011]": {"in_quanta_of_2e2_over_h_per_nm_of_width": 7.6, "per_area_of_the_cross_section_per_fOhm_m2": 1.18, "the_bulk's_per_fOhm_m2": 1.85, "over_the_bulk's": 0.641, "quanta_with_the_chemical_potential_shifted_by_eV": {"-0.2": 8.53, "-0.1": 8.14, "+0.1": 6.02, "+0.2": 4.62}, "conductivity_over_the_bulk's_if_all_states_had_one_lifetime": 0.584}}, "density_of_states_at_the_chemical_potential_per_eV_and_atom_of_the_conductor": 0.967, "the_bulk's_density_of_states": 1.43, "work_function_eV": 3.63, "excess_energy_eV_per_atom": 1.066, "excess_energy_per_nominal_surface_J_m2": 2.33}, "PBEsol": {"lengths_scaled_by": 0.9894, "ballistic_conductance_along": {"[001]": {"in_quanta_of_2e2_over_h_per_nm_of_width": 7.16, "per_area_of_the_cross_section_per_fOhm_m2": 1.13, "the_bulk's_per_fOhm_m2": 1.98, "over_the_bulk's": 0.57, "quanta_with_the_chemical_potential_shifted_by_eV": {"-0.2": 8.68, "-0.1": 8.32, "+0.1": 5.26, "+0.2": 4.16}, "conductivity_over_the_bulk's_if_all_states_had_one_lifetime": 0.552}, "[011]": {"in_quanta_of_2e2_over_h_per_nm_of_width": 7.64, "per_area_of_the_cross_section_per_fOhm_m2": 1.2, "the_bulk's_per_fOhm_m2": 1.91, "over_the_bulk's": 0.628, "quanta_with_the_chemical_potential_shifted_by_eV": {"-0.2": 8.87, "-0.1": 8.55, "+0.1": 5.87, "+0.2": 4.76}, "conductivity_over_the_bulk's_if_all_states_had_one_lifetime": 0.552}}, "density_of_states_at_the_chemical_potential_per_eV_and_atom_of_the_conductor": 0.957, "the_bulk's_density_of_states": 1.44, "work_function_eV": 3.76, "excess_energy_eV_per_atom": 1.109, "excess_energy_per_nominal_surface_J_m2": 2.47}, "RPBE": {"lengths_scaled_by": 1.0061, "ballistic_conductance_along": {"[001]": {"in_quanta_of_2e2_over_h_per_nm_of_width": 7.09, "per_area_of_the_cross_section_per_fOhm_m2": 1.1, "the_bulk's_per_fOhm_m2": 1.89, "over_the_bulk's": 0.579, "quanta_with_the_chemical_potential_shifted_by_eV": {"-0.2": 8.45, "-0.1": 8.17, "+0.1": 5.18, "+0.2": 3.98}, "conductivity_over_the_bulk's_if_all_states_had_one_lifetime": 0.566}, "[011]": {"in_quanta_of_2e2_over_h_per_nm_of_width": 7.5, "per_area_of_the_cross_section_per_fOhm_m2": 1.16, "the_bulk's_per_fOhm_m2": 1.83, "over_the_bulk's": 0.632, "quanta_with_the_chemical_potential_shifted_by_eV": {"-0.2": 8.59, "-0.1": 8.33, "+0.1": 5.75, "+0.2": 4.56}, "conductivity_over_the_bulk's_if_all_states_had_one_lifetime": 0.566}}, "density_of_states_at_the_chemical_potential_per_eV_and_atom_of_the_conductor": 1.02, "the_bulk's_density_of_states": 1.55, "work_function_eV": 3.49, "excess_energy_eV_per_atom": 0.95, "excess_energy_per_nominal_surface_J_m2": 2.05}, "PBEsol+SOC": {"lengths_scaled_by": 0.9894, "ballistic_conductance_along": {"[001]": {"in_quanta_of_2e2_over_h_per_nm_of_width": 6.89, "per_area_of_the_cross_section_per_fOhm_m2": 1.08, "the_bulk's_per_fOhm_m2": 1.97, "over_the_bulk's": 0.549, "quanta_with_the_chemical_potential_shifted_by_eV": {"-0.2": 8.46, "-0.1": 8.11, "+0.1": 5.0, "+0.2": 3.87}, "conductivity_over_the_bulk's_if_all_states_had_one_lifetime": 0.509}, "[011]": {"in_quanta_of_2e2_over_h_per_nm_of_width": 7.38, "per_area_of_the_cross_section_per_fOhm_m2": 1.16, "the_bulk's_per_fOhm_m2": 1.91, "over_the_bulk's": 0.606, "quanta_with_the_chemical_potential_shifted_by_eV": {"-0.2": 8.67, "-0.1": 8.34, "+0.1": 5.62, "+0.2": 4.44}, "conductivity_over_the_bulk's_if_all_states_had_one_lifetime": 0.509}}, "density_of_states_at_the_chemical_potential_per_eV_and_atom_of_the_conductor": 0.955, "the_bulk's_density_of_states": 1.45}}, "agreement_on_the_conductance_per_area": {"[001]": {"range_across_methods_as_percent_of_their_mean": 6, "it_is": "below the bulk's in every method"}, "[011]": {"range_across_methods_as_percent_of_their_mean": 4, "it_is": "below the bulk's in every method"}}, "inside_the_film": {"about": "In r²SCAN. The shares of the conductance along [001] weigh each state by its projections on the atoms' spheres, which favour d orbitals.", "layers": 3, "spacings_of_the_top_layers_in_the_bulk_and_here_A": [[1.66, 1.441], [1.66, 1.441]], "percent_of_the_conductance_by_layer_from_the_top": [["Nb", 39.5], ["Nb", 21.1], ["Nb", 39.5]]}, "structure_in_r²SCAN": {"repeat_A": [[3.3199, 0.0, 0.0], [0.0, 3.3199, 0.0]], "currents'_directions": {"[001]": [1.0, 0.0, 0.0], "[011]": [0.707, -0.707, 0.0]}, "atoms_A": [["Nb", 0.0, 0.0, 7.709], ["Nb", 1.66, 1.66, 9.15], ["Nb", 0.0, 0.0, 10.591]]}, "run_times": ["r²SCAN relaxation of a bulk crystal, in VASP, 2 runs (1 atoms): 17 to 34 s each on 16 vCPUs (AMD EPYC).", "r²SCAN bands of a bulk crystal, in VASP (1 atoms): 292 s on 16 vCPUs (Intel Xeon).", "PBEsol relaxation of a bulk crystal, in VASP, 2 runs (1 atoms): 4 to 11 s each on 16 vCPUs (AMD EPYC).", "PBEsol bands of a bulk crystal, in VASP (1 atoms): 96 s on 16 vCPUs (AMD EPYC).", "RPBE relaxation of a bulk crystal, in VASP, 2 runs (1 atoms): 6 to 15 s each on 16 vCPUs (AMD EPYC, Intel Xeon).", "RPBE bands of a bulk crystal, in VASP (1 atoms): 129 s on 16 vCPUs (AMD EPYC).", "PBEsol bands with spin–orbit coupling of a bulk crystal, in VASP (1 atoms): 426 s on 16 vCPUs (AMD EPYC).", "PBEsol relaxation of a film, in VASP, 2 runs (3 atoms): 30 to 115 s each on 16 vCPUs (AMD EPYC, Intel Xeon).", "r²SCAN relaxation of a film, in VASP (3 atoms): 115 s on 16 vCPUs (Intel Xeon).", "r²SCAN single point of a film, in VASP, 2 runs (3 atoms): 114 to 282 s each on 16 vCPUs (AMD EPYC, Intel Xeon).", "r²SCAN bands of a film, in VASP (3 atoms): 618 s on 16 vCPUs (AMD EPYC).", "r²SCAN single point of a bulk crystal, in VASP (1 atoms): 32 s on 16 vCPUs (AMD EPYC).", "PBEsol bands of a film, in VASP (3 atoms): 242 s on 16 vCPUs (AMD EPYC).", "PBEsol single point of a bulk crystal, in VASP (1 atoms): 16 s on 16 vCPUs (AMD EPYC).", "RPBE bands of a film, in VASP (3 atoms): 281 s on 16 vCPUs (Intel Xeon).", "RPBE single point of a bulk crystal, in VASP (1 atoms): 17 s on 16 vCPUs (AMD EPYC).", "PBEsol bands with spin–orbit coupling of a film, in VASP (3 atoms): 659 s on 16 vCPUs (AMD EPYC)."]}